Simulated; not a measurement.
{"formula": "Y2Cu4Ga3Sn", "space_group": "P-4m2", "property": "optical response and colour of a metal", "method": {"name": "r²SCAN", "program": "dft", "known_error": "In our tests on 21 metals, its reflectance near 633 nm missed the measured one by 4 percentage points in the median, but by 19 to 28 in copper, TiN and AuAl₂, and in an earlier test by 38 in VN."}, "notes": ["The spectrum is that of independent particles, without local fields or spin–orbit coupling. The free electrons' damping isn't calculated, but taken as 0.1 eV. The transitions between bands are smeared by 0.1 eV, and their lifetimes, which would smooth peaks and dips, are left out.", "A reflectance is a flat surface's at normal incidence, and the colour is that of its mirror reflection in daylight. They and ε are means over polarisations. The film is free-standing and has that mean ε, and the sunlight is AM1.5G. The sphere is far smaller than the wavelength, and a value for a range is a mean over photon energy. The dip is the lowest clear local minimum from 390 to 750 nm, and its place is only rough.", "r²SCAN puts the filled d bands of Cu too high, so any transitions from them begin too low, in a true metal by some tenths of an eV.", "The lowest plasmon is taken as the first energy at which ε₁ rises through zero with an ε₂ under 2, or under 5 if that zero is sharp. The strongest peak of energy loss can lie far higher. Over 8 eV ε₁ often grazes zero, so the plasmon can be many eV wide, and another zero could have counted. Its energy hasn't been tested against measurement."], "structure": {"cell": {"a": 4.152, "c": 10.205}, "sites": [["Y", "2g", 0, 0.5, 0.2343], ["Cu", "1a", 0, 0, 0], ["Cu", "1b", 0.5, 0.5, 0], ["Cu", "2g", 0, 0.5, 0.6466], ["Ga", "1c", 0.5, 0.5, 0.5], ["Ga", "2g", 0, 0.5, 0.8771], ["Sn", "1d", 0, 0, 0.5]], "relaxed_in": "r²SCAN", "starting_structure": "a calculated one from the Alexandria database"}, "values": {"unscreened_plasma_energy_of_free_electrons_eV": 5.52, "least_unscreened_plasma_energy_over_polarisations_eV": 4.81, "polarisation_of_plasmon_and_onset": "across c", "lowest_plasmon_eV": 13.89, "interband_onset_eV": null, "reflectance_percent": {"450 nm": 46, "550 nm": 52, "633 nm": 56, "650 nm": 59}, "permittivity_at_633_nm": {"ε1": -5.8, "ε2": 13}, "dip_in_reflectance": {"wavelength_nm": 400, "reflectance_percent": 44}, "interband_ε2": {"0.5 eV": 61, "0.75 eV": 36, "1 eV": 25, "1.25 eV": 20, "1.5 eV": 18, "2 eV": 13, "3 eV": 11, "5 eV": 8.3}, "plasmonic_quality_−ε1/ε2_at_633_nm": 0.43, "colour_CIELAB": {"L*": 77, "a*": -1, "b*": 5, "C*": 5}, "sunlight_absorbed_by_an_opaque_piece_percent": 37, "daylight_through_a_10_nm_film_percent": 31, "width_of_hyperbolic_range_eV": 0.0, "absorption_of_a_small_sphere_in_water_um2_per_um3": {"400 to 700 nm": 20, "700 to 1350 nm": 5.7}, "mean_interband_ε2_from_800_to_2500_nm": 29}, "ground_state": {"method": "r²SCAN", "program": "dft", "energy_above_hull_meV_per_atom": 44, "magnetic_order": "none"}, "notes_on_the_results": {"notes": ["The free electrons' plasma energy is 5.52 eV (5.8 across c and 4.8 along c). The plasmon is given for light polarised across c, where the crystal conducts best. With the transitions between bands, the lowest plasmon lies at 13.89 eV, where that polarisation's ε₁ rises through zero and ε₂, with the free electrons' part, is 0.50.", "For light polarised across c, the ε₂ of the transitions between bands is already over 1 at 0.3 eV, the lowest energy that is looked at, so no onset is given. A clear window, in which it stays under 1 just above the plasmon, is looked for only where the plasmon lies under 5 eV.", "At 633 nm, by axis, ε is −7.3 + 16i across c and −2.7 + 7.8i along c. Depending on the polarisation, it reflects 61% across c and 47% along c, a contrast of 14 points.", "The absorption of a small sphere of it in water has no strong, clear peak between 0.5 and 5 eV, but rises to 64 μm² per μm³ by 5 eV. The sphere's plasmon needs ε₁ near −3.5 and a small ε₂.", "From 2.08 eV to 3.66 eV, ε₁ is negative for one polarisation and positive for another. But to count as hyperbolic it has to be larger in size than ε₂ in both, and no such range is 0.05 eV wide. Within that stretch it comes nearest at 2.75 eV, where ε is −2.0 + 12i across c and 1.9 + 11i along c."]}, "run_times": {"this_property": ["r²SCAN single point with independent-particle optics (10 atoms, 384 k-points, 192-point k-mesh for the optics, 141 bands, k·p interpolation between the k-points): 78 s on 4 vCPUs (AMD EPYC)."]}}